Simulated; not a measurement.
{"material": "amorphous Sr₀.₈Ga₀.₂O₁.₁ on 4H-SiC", "family": "amorphous insulators on GaN and silicon carbide", "design": {"channel": "4H-SiC", "host": "Sr", "guest": "Ga", "share": 0.2, "nitrogen": 0}, "what": "one cell of amorphous Sr₀.₈Ga₀.₂O₁.₁", "formula": "Ga10Sr40O55", "method": "Quenched from the melt with the learned potential PET-MAD, which also gave the vibrations, and relaxed with its cell in r²SCAN (our DFT code). The gap with vibrations is from one snapshot, so its difference from the gap at rest is noisy. A gap is at Γ. It passes over one filled level for every 20 anions, and up to as many empty ones that are spread over fewer than ten atoms. Our DFT code is version 0.2.0, and VASP is version 6.6.1, in our patched build r10. PET-MAD gives forces in two ways, as the gradient of its energy and by a quicker direct prediction, which needn't agree with it. This cell was quenched with the gradient, and the glasses in the method's own check against measurements with the direct forces. The optical permittivity is from r²SCAN in VASP.", "check_against_measurements": {"summary": "Barriers for holes were compared with 18 photoemission values from three groups, mostly of simple oxides on GaN. A change of insulator within one group's values was 0.63 eV off, against 1.03 eV for predicting no change, but among the metal oxides alone it was hardly better than predicting no change. Barriers for electrons failed the same check (1.6 eV off, no better than no change), and oxynitrides, the interface's own dipole and the other properties are unchecked.", "properties": {"barrier for holes": {"bar": "missed, with an error in a change of 0.63 eV, where 0.5 was allowed and predicting no change gives 1.03", "least_change_taken_as_resolved": "0.65 eV"}}, "failed": {"barrier for electrons": "an error in a change of 1.63 eV, against a bar of 0.50 and 1.60 for predicting no change"}}, "known_limit": "Against 12 measured cases on GaN and SiC, ten of this method's conduction edges were within about 0.8 eV, as often high as low. MgO's was about 3 eV too low, and that of an oxide of Al and Ti 1.5 eV too high. So a change in the barrier for electrons between insulators was no better than predicting none.", "caveats": ["By our own rule, a cell is partly crystallised if its cations' strongest Bragg peak is over half a perfect crystal's. Glassy ones have 0.15 to 0.4 of it, and some lie between.", "The hybrid's gaps of these glasses can miss those of real films by about 2 eV either way. Silica's is 9.9 eV against a measured 8.9 (Afanas'ev and Stesmans, 2000), and MgO's barriers on GaN are 2.3 eV for holes and 0.1 for electrons, against a measured 1.2 and 2.8 (Supardan and colleagues, 2019)."], "quench_ps": 13.8, "partly_crystallised": false, "density_g_cm3": 4.524, "optical_permittivity_zz": 3.298, "gap_ev": {"r2scan": 2.873, "hse06": 3.794, "dielectric_dependent_pbe0": 4.977, "dielectric_dependent_pbe0_with_vibrations": 5.005}, "cations": {"Ga": {"anions_around": 4.0, "median_bond_angstrom": 1.866}, "Sr": {"anions_around": 5.425, "median_bond_angstrom": 2.528}}, "largest_force_left_ev_angstrom": 0.025, "structure_from_learned_potential": {"lattice_angstrom": [[12.329, 0.0, 0.0], [0.0, 12.329, 0.0], [0.0, 0.0, 12.329]], "sites_fractional": [["O", 0.8743, 0.532, 0.9726], ["O", 0.9893, 0.6205, 0.526], ["O", 0.3155, 0.7356, 0.7037], ["Sr", 0.467, 0.73, 0.8553], ["O", 0.4125, 0.0863, 0.6281], ["O", 0.7246, 0.3184, 0.5176], ["Sr", 0.3862, 0.5769, 0.5883], ["Sr", 0.2308, 0.0836, 0.5781], ["Sr", 0.5176, 0.075, 0.2807], ["O", 0.5226, 0.2356, 0.1537], ["Sr", 0.6382, 0.654, 0.3605], ["O", 0.756, 0.5143, 0.7007], ["O", 0.9725, 0.1119, 0.5462], ["Sr", 0.1338, 0.0935, 0.9223], ["Sr", 0.4461, 0.3165, 0.9894], ["O", 0.231, 0.6373, 0.4627], ["Ga", 0.6456, 0.2437, 0.8], ["Sr", 0.7805, 0.224, 0.3445], ["O", 0.9887, 0.1847, 0.817], ["O", 0.7718, 0.9676, 0.9805], ["Ga", 0.0418, 0.2145, 0.46], ["Sr", 0.6625, 0.1488, 0.0501], ["Sr", 0.5735, 0.1817, 0.5624], ["Sr", 0.849, 0.4745, 0.5166], ["O", 0.2086, 0.915, 0.4947], ["O", 0.213, 0.9043, 0.2651], ["Sr", 0.3419, 0.7151, 0.3255], ["O", 0.5494, 0.1712, 0.8892], ["O", 0.9499, 0.3251, 0.4155], ["O", 0.537, 0.4824, 0.0288], ["Ga", 0.4281, 0.9288, 0.0184], ["O", 0.038, 0.4885, 0.1814], ["O", 0.2703, 0.4214, 0.0782], ["O", 0.9422, 0.8664, 0.5761], ["Sr", 0.1453, 0.7546, 0.591], ["O", 0.5673, 0.3374, 0.7098], ["Ga", 0.6249, 0.4026, 0.4449], ["O", 0.8884, 0.9485, 0.2412], ["O", 0.4765, 0.5957, 0.273], ["Ga", 0.1949, 0.4779, 0.1973], ["O", 0.1663, 0.2612, 0.5318], ["O", 0.7095, 0.4624, 0.3288], ["O", 0.6954, 0.7404, 0.8864], ["Sr", 0.8618, 0.2509, 0.6657], ["Sr", 0.2232, 0.0935, 0.1913], ["Ga", 0.3009, 0.9469, 0.3799], ["Ga", 0.8838, 0.8021, 0.2292], ["O", 0.9855, 0.4031, 0.6531], ["Sr", 0.7388, 0.9378, 0.5113], ["O", 0.7431, 0.3167, 0.8829], ["Sr", 0.2222, 0.5772, 0.8075], ["O", 0.1796, 0.0152, 0.7491], ["Sr", 0.3811, 0.1012, 0.8159], ["Sr", 0.9383, 0.5396, 0.7757], ["O", 0.7549, 0.7254, 0.2129], ["O", 0.6171, 0.8814, 0.6492], ["Sr", 0.3946, 0.6079, 0.086], ["Sr", 0.1682, 0.8221, 0.0993], ["O", 0.2528, 0.4631, 0.6581], ["O", 0.1095, 0.2297, 0.0685], ["Sr", 0.0786, 0.634, 0.3296], ["Sr", 0.3209, 0.2823, 0.4065], ["Sr", 0.1397, 0.31, 0.7327], ["Ga", 0.1843, 0.3339, 0.9876], ["O", 0.6649, 0.0836, 0.4097], ["O", 0.2715, 0.2534, 0.8952], ["O", 0.218, 0.6279, 0.1915], ["O", 0.0446, 0.9253, 0.9696], ["Sr", 0.2068, 0.8437, 0.847], ["O", 0.5373, 0.9944, 0.0987], ["Ga", 0.9056, 0.742, 0.5007], ["Sr", 0.683, 0.5209, 0.9076], ["O", 0.3327, 0.0937, 0.3543], ["Sr", 0.6445, 0.9762, 0.8213], ["O", 0.2005, 0.4027, 0.3216], ["O", 0.4303, 0.876, 0.4035], ["O", 0.7053, 0.1345, 0.7114], ["Sr", 0.9148, 0.0423, 0.0805], ["Sr", 0.6532, 0.8311, 0.0725], ["O", 0.7595, 0.7259, 0.4995], ["O", 0.5346, 0.5832, 0.7416], ["Sr", 0.9169, 0.3153, 0.9608], ["O", 0.0529, 0.6956, 0.8162], ["Sr", 0.8962, 0.792, 0.9379], ["O", 0.8458, 0.226, 0.1408], ["O", 0.0839, 0.1425, 0.3311], ["O", 0.0998, 0.4265, 0.9025], ["O", 0.5844, 0.5207, 0.5288], ["O", 0.5105, 0.3188, 0.4051], ["Sr", 0.8464, 0.5536, 0.1602], ["Sr", 0.1254, 0.4603, 0.5155], ["Sr", 0.4306, 0.8925, 0.6058], ["Sr", 0.0167, 0.2994, 0.2295], ["O", 0.2581, 0.6896, 0.9603], ["Ga", 0.6128, 0.4735, 0.6728], ["Sr", 0.0741, 0.5925, 0.0156], ["O", 0.4509, 0.9253, 0.8636], ["O", 0.462, 0.7848, 0.0497], ["Sr", 0.6897, 0.7078, 0.6871], ["Sr", 0.9861, 0.0107, 0.7128], ["Sr", 0.0262, 0.9615, 0.394], ["O", 0.9718, 0.7292, 0.1271], ["Sr", 0.5447, 0.4176, 0.2182], ["O", 0.9557, 0.7727, 0.3604], ["O", 0.2856, 0.9815, 0.0237]]}, "structure_after_r2scan": {"lattice_angstrom": [[12.164, -0.039, 0.174], [-0.039, 12.296, -0.017], [0.174, -0.017, 12.474]], "sites_fractional": [["O", 0.8724, 0.5289, 0.979], ["O", 0.9917, 0.6242, 0.5154], ["O", 0.3152, 0.7377, 0.698], ["Sr", 0.4578, 0.7372, 0.8553], ["O", 0.4176, 0.0808, 0.6314], ["O", 0.7311, 0.3156, 0.5159], ["Sr", 0.3891, 0.5813, 0.5816], ["Sr", 0.238, 0.0855, 0.5756], ["Sr", 0.5169, 0.0629, 0.2965], ["O", 0.4931, 0.2313, 0.1599], ["Sr", 0.6414, 0.6548, 0.3632], ["O", 0.7546, 0.5136, 0.7004], ["O", 0.9664, 0.117, 0.5397], ["Sr", 0.1328, 0.0922, 0.9197], ["Sr", 0.4371, 0.3128, 0.9941], ["O", 0.2374, 0.6396, 0.4534], ["Ga", 0.6457, 0.2421, 0.8015], ["Sr", 0.7977, 0.2036, 0.3593], ["O", 0.9903, 0.1854, 0.8133], ["O", 0.7696, 0.9645, 0.9884], ["Ga", 0.0458, 0.2178, 0.4558], ["Sr", 0.6503, 0.1446, 0.0625], ["Sr", 0.5744, 0.1849, 0.5657], ["Sr", 0.8534, 0.4755, 0.5175], ["O", 0.2039, 0.9157, 0.4959], ["O", 0.2097, 0.906, 0.2651], ["Sr", 0.3515, 0.7155, 0.3123], ["O", 0.5524, 0.172, 0.8975], ["O", 0.9594, 0.3329, 0.4153], ["O", 0.5418, 0.471, 0.0326], ["Ga", 0.4256, 0.9339, 0.0295], ["O", 0.0373, 0.4936, 0.1818], ["O", 0.2628, 0.4269, 0.0651], ["O", 0.9411, 0.8656, 0.579], ["Sr", 0.1454, 0.7505, 0.5855], ["O", 0.5651, 0.3339, 0.7137], ["Ga", 0.6337, 0.4013, 0.4442], ["O", 0.8904, 0.9553, 0.2417], ["O", 0.4855, 0.5899, 0.2664], ["Ga", 0.1942, 0.4793, 0.1914], ["O", 0.1718, 0.2609, 0.5252], ["O", 0.7173, 0.4702, 0.3319], ["O", 0.6923, 0.7384, 0.8907], ["Sr", 0.8599, 0.2565, 0.6725], ["Sr", 0.2312, 0.1035, 0.1927], ["Ga", 0.2958, 0.9443, 0.379], ["Ga", 0.8831, 0.8084, 0.2292], ["O", 0.9894, 0.4061, 0.6498], ["Sr", 0.7399, 0.9402, 0.5297], ["O", 0.7535, 0.3211, 0.8642], ["Sr", 0.2274, 0.5708, 0.804], ["O", 0.1812, 0.0151, 0.7472], ["Sr", 0.384, 0.0979, 0.8172], ["Sr", 0.9371, 0.5328, 0.7814], ["O", 0.7533, 0.7306, 0.2131], ["O", 0.6111, 0.8767, 0.6614], ["Sr", 0.3986, 0.6011, 0.0803], ["Sr", 0.1794, 0.8251, 0.0959], ["O", 0.2531, 0.4663, 0.6484], ["O", 0.1001, 0.2321, 0.0622], ["Sr", 0.0805, 0.6452, 0.3232], ["Sr", 0.3292, 0.2863, 0.3951], ["Sr", 0.1421, 0.3107, 0.7257], ["Ga", 0.1783, 0.3345, 0.9797], ["O", 0.6653, 0.0759, 0.4206], ["O", 0.2688, 0.2538, 0.8888], ["O", 0.2243, 0.6284, 0.1858], ["O", 0.0456, 0.9208, 0.9663], ["Sr", 0.1915, 0.8365, 0.8386], ["O", 0.5356, 0.9909, 0.1135], ["Ga", 0.903, 0.7442, 0.4995], ["Sr", 0.6831, 0.5188, 0.9078], ["O", 0.3276, 0.0927, 0.3634], ["Sr", 0.6486, 0.9744, 0.8284], ["O", 0.204, 0.3966, 0.3083], ["O", 0.4307, 0.8788, 0.3968], ["O", 0.7042, 0.1306, 0.7119], ["Sr", 0.9143, 0.0453, 0.0816], ["Sr", 0.6453, 0.8257, 0.0762], ["O", 0.7547, 0.7298, 0.5051], ["O", 0.5283, 0.5814, 0.7454], ["Sr", 0.9136, 0.314, 0.9625], ["O", 0.0527, 0.6895, 0.8178], ["Sr", 0.8934, 0.7919, 0.9444], ["O", 0.8354, 0.2252, 0.144], ["O", 0.0775, 0.1457, 0.3247], ["O", 0.0955, 0.4267, 0.8957], ["O", 0.585, 0.5151, 0.5321], ["O", 0.5214, 0.3143, 0.4031], ["Sr", 0.8439, 0.5552, 0.1664], ["Sr", 0.128, 0.4611, 0.5061], ["Sr", 0.4303, 0.8898, 0.599], ["Sr", 0.0124, 0.3036, 0.2273], ["O", 0.2645, 0.69, 0.9492], ["Ga", 0.6091, 0.4715, 0.6758], ["Sr", 0.0735, 0.5934, 0.0133], ["O", 0.4585, 0.9303, 0.8801], ["O", 0.4457, 0.7876, 0.0634], ["Sr", 0.6886, 0.705, 0.6934], ["Sr", 0.9869, 0.0161, 0.7058], ["Sr", 0.0273, 0.9639, 0.3918], ["O", 0.975, 0.7327, 0.1296], ["Sr", 0.555, 0.4106, 0.2189], ["O", 0.9495, 0.7786, 0.3596], ["O", 0.2846, 0.9931, 0.0309]]}, "run_times": ["r²SCAN and HSE06 on the channel's crystal in our DFT code (8 atoms): 8 s on 16 vCPUs (Intel Xeon).", "melt and quench of the insulator on the channel with PET-MAD, 10 runs (285 atoms): 1,102 to 1,656 s each on 16 vCPUs (AMD EPYC).", "r²SCAN relaxation of the stack in our DFT code, 10 runs (381 atoms): 275 to 847 s each on 16 vCPUs (AMD EPYC, Intel Xeon).", "melt, quench and vibrations of the glass with PET-MAD, on its energy's gradient, 6 runs (105 atoms): 2,584 to 2,946 s each on 4 vCPUs (AMD EPYC).", "r²SCAN relaxation of the glass in our DFT code, 6 runs (105 atoms): 150 to 628 s each on 16 vCPUs (AMD EPYC, Intel Xeon).", "levels of the glass in our DFT code, once with HSE06 and twice with dielectric-dependent PBE0, 6 runs (105 atoms): 450 to 543 s each on 16 vCPUs (AMD EPYC, Intel Xeon)."]}